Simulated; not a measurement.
{"formula": "BaFeC", "space_group": "P4/nmm", "property": "relaxed structure and formation energy", "method": {"name": "r²SCAN+rVV10", "program": "dft", "known_error": "On layered crystals in our tests, it missed measured formation enthalpies by 0.08 eV per atom and volumes by 1.9% on average. Its competing phases and elements may have used any of our builds. Put on one zero, their energies agreed within 0.13 meV per atom in nine of ten, but about one magnetic run in fifty ended in another state."}, "notes": ["A learned potential took the relaxation's first steps, and DFT finished it. No distortion of lower symmetry was looked for, except any that an order of spins or orbitals brings, so the crystal may be unstable against one.", "The hull is built from a list of measured and predicted phases of these elements, in the same method. Most of those were relaxed by a learned potential and then loosely by DFT, which in a few left the potential's cell as it was.", "In our tests the cohesive energies of 22 transition metals missed by 0.4 eV per atom on average, and a compound carries its elements' errors in proportion.", "The states at the Fermi level are averaged over about 0.1 eV.", "Our list of phases has no other structure of this formula, so none was compared.", "r²SCAN puts the magnetic metals Cr, Fe and Co too low in energy beside many of their compounds, so one that has been made can seem unstable, most of all where that element is among its competing phases. In our tests, the formation energies of CoSb, Co₂P, Zr₂Co, HfCo₂, FeGe, FeSi and Cr₃Si lay about 0.1 to 0.2 eV per atom above measured ones, but those of Pt's alloys with Cr or Fe (CrPt₃, FePt, FePt₃ and Fe₃Pt) lay about as far below.", "r²SCAN+rVV10 can give a metal moments that are too large, or that the real one lacks, and can choose the wrong order."], "values": {"formation_energy_eV_per_atom": 0.089, "energy_above_hull_meV_per_atom": 169, "cohesive_energy_eV_per_atom": 4.86, "band_gap_eV": 0.0, "states_at_fermi_level_per_eV_per_atom": 0.55, "unenhanced_sommerfeld_coefficient_mJ_per_K2_per_mol_of_atoms": 1.3, "density_g_per_cm3": 5.6, "volume_Å3_per_atom": 20.29, "magnetic_order": "antiferromagnetic", "kind_of_order_is_decided_in_this_method": true, "net_moment_μB_per_formula_unit": 0.0, "dimensions_of_bonding": 2, "is_polar": false, "nearest_neighbours_Å": {"Fe–C": 1.95, "Ba–C": 3.17}, "neighbours": {"Ba": "4 C at 3.17 Å and 4 Fe at 3.23 Å [1 more C at 3.47 Å]", "Fe": "4 C at 1.95 Å, 4 Fe at 2.53 Å and 4 Ba at 3.23 Å", "C": "4 Fe at 1.95 Å and 4 Ba at 3.17 Å [CFe₄Ba₄ square antiprism]"}, "shortest_distances_of_other_pairs_Å": {"Ba–Ba": 3.57}, "lowest_mixture_of_other_formulas": [{"formula": "Ba2C3", "space_group": "C2/m", "share_of_atoms": 0.556, "formation_energy_eV_per_atom": -0.144, "structure_is_from": "our own calculations"}, {"formula": "Fe", "share_of_atoms": 0.333}, {"formula": "Ba", "share_of_atoms": 0.111}], "energy_above_that_mixture_meV_per_atom": 169}, "structure": {"origin_choice": 2, "cell": {"a": 3.575, "c": 9.526}, "sites": [["Ba", "2c", 0.25, 0.25, 0.2828], ["Fe", "2a", 0.75, 0.25, 0], ["C", "2c", 0.25, 0.25, 0.9181]], "relaxed_in": "r²SCAN+rVV10", "before_relaxation": {"source": "a calculated one from the Alexandria database", "space_group": "P4/nmm", "origin_choice": 2, "cell": {"a": 3.567, "c": 9.68}, "sites": [["Ba", "2c", 0.25, 0.25, 0.2795], ["Fe", "2a", 0.75, 0.25, 0], ["C", "2c", 0.25, 0.25, 0.9206]]}}, "notes_on_the_results": {"notes": ["Through its 4 C, Ba shares edges with 4 Ba and 4 Fe, and corners with 4 Ba (Ba–C–Ba 106°) and 8 Fe. Through its 4 C, Fe shares edges with 4 Ba and 4 Fe, and corners with 8 Ba and 4 Fe (Fe–C–Fe 133°).", "The strongest bonds, judged by their lengths, form layers, and the shortest contact between those is Ba–Ba at 4.85 Å.", "The formation energy is relative to bcc Ba, ferromagnetic bcc Fe and graphite.", "The search for the ground state also went on from the structure and moments of another calculation of this crystal, which had ended lower than its usual starts, and whose times aren't counted here."]}, "run_times": {"relaxation_and_ground_state": ["The learned potential PET-OMat, first guess at the structure, which DFT may not use (6 atoms): 12 s on 4 vCPUs (AMD EPYC).", "r²SCAN+rVV10 single point, 16 runs: from 6 s (6 atoms, 294 k-points, light settings) to 22 s (6 atoms, 100 k-points, spin-polarised) on 4 vCPUs (AMD EPYC), summing to 3.6 min.", "r²SCAN+rVV10 single point, 11 runs (spin-polarised, light settings): from 6 s (12 atoms, 144 k-points) to 22 s (24 atoms, 72 k-points) on 16 vCPUs (AMD EPYC), summing to 2.1 min.", "r²SCAN+rVV10 relaxation, 16 runs (spin-polarised): from 13 s (6 atoms, 324 k-points, 7 steps) to 51 s (24 atoms, 80 k-points, 7 steps) on 16 vCPUs (AMD EPYC), summing to 5.9 min.", "r²SCAN+rVV10 relaxation (6 atoms, 324 k-points, 8 steps): 22 s on 4 vCPUs (AMD EPYC).", "r²SCAN+rVV10 single point, 3 runs (6 atoms, spin-polarised): from 21 s (100 k-points) to 2.0 min (720 k-points) on 4 vCPUs (Intel Xeon), summing to 3.2 min.", "r²SCAN+rVV10 relaxation, 8 runs (6 atoms, spin-polarised): from 41 s to 4.3 min (both of those: 324 k-points, 6 steps) on 4 vCPUs (Intel Xeon), summing to 17 min.", "r²SCAN+rVV10 relaxation, 2 runs (6 atoms, spin-polarised, 5 steps): 77 s (720 k-points) and 2.8 min (792 k-points) on 16 vCPUs (Intel Xeon).", "r²SCAN+rVV10 single point with band energies (6 atoms, 720 k-points, bands at 482 k-points, spin-polarised): 5.0 min on 4 vCPUs (Intel Xeon).", "Together these used 5.2 vCPU-hours."]}}